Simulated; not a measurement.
{"formula": "La2MgCrO6", "space_group": "P-1", "property": "effective masses", "method": {"name": "r²SCAN+U without spin–orbit coupling or phonons, as the bare bands' conductivity masses, averaged over each edge's carriers at 300 K", "program": "The DFT code and BoltzTraP2 26.3.1"}, "notes": ["A carrier's mass is the harmonic mean over directions.", "The distance to the next band is the least at one k-point, among the states within 0.1 eV of the edge.", "The moments are held in their order, which a real crystal may have lost at 300 K. Another order, even of nearly the same energy, can halve or double a heavy mass.", "Values are capped at 50 mₑ. A heavier mass is only rough, and the interpolation's noise can make it far too light.", "These masses can depend strongly on the U, and with the same U two codes differed by a quarter in one of our tests. Real carriers in such a crystal may hop as small polarons, which are left out.", "The remaining notes are on the crystal's structure and ground state.", "r²SCAN+U can choose the wrong magnetic order, or give one to a crystal that really has none.", "With a U, an order of the d orbitals can distort a crystal far more than it really does."], "caution": "Some of these results are doubtful; see the notes after them.", "structure": {"cell": {"a": 5.44, "b": 5.469, "c": 5.502, "alpha": 60.39, "beta": 60.67, "gamma": 89.81}, "sites": [["La", "2i", 0.2437, 0.743, 0.5056], ["Mg", "1a", 0, 0, 0], ["Cr", "1e", 0.5, 0.5, 0], ["O", "2i", 0.2147, 0.2995, 0.0047], ["O", "2i", 0.2215, 0.2982, 0.4896], ["O", "2i", 0.334, 0.8133, 0.9313]], "relaxed_in": "r²SCAN+U (U = 1 eV on Cr)", "starting_structure": "a calculated one from the Materials Project"}, "values": {"electron_mass_mₑ": 2.4, "electron_masses_by_direction_mₑ": {"at 6° from a": 1.5, "at 6° from b": 1.8, "normal to the ab plane": "over 50"}, "electron_density_of_states_mass_mₑ": 3.9, "effective_density_of_conduction_states_at_300_K_per_cm3": 1.9e+20, "distance_to_the_next_conduction_band_of_its_spin_eV": 1.43, "hole_mass_mₑ": 6.2, "hole_masses_by_direction_mₑ": {"at 7° from [011]": 5.1, "at 19° from [1−10]": 5.5, "at 22° from [11−1]": 9.9}, "hole_density_of_states_mass_mₑ": 10, "effective_density_of_valence_states_at_300_K_per_cm3": 8.1e+20, "distance_to_the_next_valence_band_of_its_spin_eV": 0.0}, "ground_state": {"method": "r²SCAN+U", "program": "dft", "energy_above_hull_meV_per_atom": 0, "magnetic_order": "antiferromagnetic"}, "notes_on_the_results": {"notes": ["Electrons: 1.51 mₑ at 6° from a, 1.75 at 6° from b and 1700 normal to the ab plane, with a harmonic mean of 2.43. Their density-of-states mass, with all bands and valleys, is 3.86 mₑ. At the edge's own wavevector, the next band of its spin lies 1.46 eV higher. Among the states within 0.1 eV of the edge, that vertical distance falls to about 1.43 eV.", "The gap of these bands, 0.83 eV, is well under HSE06's, 2.45, but HSE06 can overstate the gaps of such compounds, so either may be the nearer.", "The magnetic cell is twice as large as the crystal's primitive cell. That folds the bands, so the next band can be the same one, brought from another wavevector.", "The remaining notes are on the crystal's structure and ground state.", "The crystal's relaxation began in space group R-3 with 10 atoms in the primitive cell, and didn't keep that symmetry.", "In our tests on oxides of tetravalent or pentavalent Cr, so narrow a gap in r²SCAN with a U was typically a quarter of HSE06's. So it may be several times too narrow, though the only one that we could set against measurement was too wide."], "on_the_method": {"known_error": "We have no test on magnets or on bands as narrow as its holes', whose masses depend strongly on the functional and the U, and whose real carriers often hop as small polarons."}}, "run_times": {"this_property": ["r²SCAN+U single point with band energies, 5 runs (20 atoms, 196 k-points, spin-polarised): from 47 s to 68 s (both of those: bands at 320 k-points) on 16 vCPUs (AMD EPYC), summing to 4.6 min.", "BoltzTraP2, band interpolation and Boltzmann transport (20 atoms, 6 bands, 634 irreducible k-points): 10 s on 4 vCPUs (AMD EPYC).", "Together these used 75 vCPU-minutes."]}}